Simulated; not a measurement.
{"material": "amorphous Si₈₂Zr₁₈ oxynitride with 67% N", "nominal_atomic_percent": {"N": 40.18, "O": 19.79, "Si": 32.82, "Zr": 7.21}, "how_its_cells_were_made": "The learned potential PET-MAD-S 1.6 cooled 6 melts of about 100 atoms (starting temperature 3600 to 4100 K) at 80 to 90 K/ps, with its pressure corrected to DFT's, to 45% of their starting temperature, and then to 300 K in a few ps. VASP, in r²SCAN+rVV10 without spin, then relaxed each glass's atoms and volume at 0 K. Springs kept the hot anions from pairing. So fast a quench leaves more disorder than a real glass has, and the composition may really crystallise or unmix.", "cell": "Number 6 of 6. One cell's values scatter about the glass's.", "atoms_in_the_cell": {"N": 40, "O": 20, "Si": 33, "Zr": 7}, "structure": {"method": "A learned potential's quench, last relaxed in r²SCAN+rVV10 by our DFT code.", "cubic_cell_side_angstrom": 10.526, "positions_angstrom": {"N": [[4.93, 5.87, 3.51], [8.56, 1.97, 10.27], [7.27, 1.83, 4.82], [4.69, 2.34, 6.34], [0.35, 6.0, 6.53], [7.95, 3.78, 7.59], [0.51, 8.33, 5.12], [0.7, 1.53, 0.62], [9.22, 8.28, 2.88], [8.99, 2.19, 2.54], [5.97, 4.14, 5.24], [4.37, 3.02, 3.51], [8.34, 5.98, 1.64], [4.31, 9.95, 6.21], [10.43, 1.36, 8.34], [3.85, 7.44, 1.2], [9.42, 0.17, 4.27], [6.3, 7.78, 2.08], [3.15, 4.82, 5.51], [1.55, 9.04, 0.02], [1.71, 8.13, 2.72], [6.12, 3.17, 9.3], [0.29, 9.1, 7.61], [9.69, 9.98, 9.97], [2.67, 4.75, 2.38], [2.89, 7.48, 6.59], [5.1, 5.08, 7.64], [7.14, 5.89, 9.32], [0.62, 0.94, 6.08], [10.48, 4.12, 1.75], [2.82, 0.05, 1.95], [7.49, 6.69, 4.27], [6.4, 2.38, 1.45], [8.02, 10.44, 1.56], [6.94, 9.44, 4.99], [4.21, 8.71, 3.77], [5.16, 0.72, 3.97], [0.08, 5.98, 3.35], [2.69, 0.72, 7.78], [5.0, 4.98, 0.55]], "O": [[10.23, 7.33, 9.32], [2.4, 5.58, 8.12], [2.24, 4.24, 10.28], [0.93, 2.0, 3.4], [9.64, 3.23, 5.15], [7.91, 7.98, 0.04], [5.38, 0.63, 8.31], [5.0, 0.01, 0.41], [3.98, 2.78, 0.68], [7.15, 10.21, 9.49], [7.99, 4.32, 3.56], [1.22, 6.41, 0.84], [1.99, 10.32, 4.37], [8.68, 7.76, 6.49], [10.4, 4.67, 9.07], [8.47, 0.3, 6.8], [6.07, 7.41, 6.37], [1.43, 3.33, 7.65], [0.23, 10.24, 2.26], [5.15, 8.45, 9.19]], "Si": [[2.75, 9.42, 3.17], [0.56, 0.74, 4.38], [6.59, 4.58, 8.39], [1.39, 1.69, 7.49], [2.19, 7.75, 1.09], [1.12, 5.34, 2.12], [7.95, 0.3, 5.17], [3.44, 4.35, 0.88], [9.21, 9.96, 2.71], [4.23, 0.88, 7.11], [0.27, 8.82, 9.39], [5.59, 3.36, 0.36], [7.82, 7.3, 2.64], [9.29, 5.04, 2.66], [4.62, 4.11, 6.32], [8.47, 2.77, 4.09], [10.32, 7.66, 6.46], [2.13, 5.94, 6.48], [10.02, 1.17, 9.98], [6.41, 5.35, 4.22], [7.89, 1.67, 1.32], [7.37, 7.85, 5.53], [10.07, 0.13, 7.18], [0.1, 2.43, 2.03], [8.17, 9.56, 0.08], [0.24, 7.7, 3.57], [1.49, 4.51, 8.91], [3.74, 4.57, 3.77], [5.5, 10.04, 9.54], [4.74, 7.43, 2.71], [1.4, 10.49, 1.09], [5.19, 9.78, 4.75], [5.47, 2.32, 4.69]], "Zr": [[7.39, 1.89, 8.52], [4.63, 7.12, 7.59], [9.81, 4.16, 6.93], [2.23, 9.42, 6.28], [8.97, 6.06, 10.15], [4.56, 1.27, 2.11], [5.84, 6.95, 0.23]]}}, "density": {"method": "The volume that VASP's r²SCAN+rVV10 gave after the learned potential's quench.", "known_error": "It was 4% from the measured density (root mean square) in 45 oxide glasses and dense films.", "g_per_cm3": 3.48}, "thermal_conductivity": {"method": "Calculated by the harmonic theory of Allen and Feldman, in r²SCAN+rVV10 without spin, by our plane-wave PAW DFT code. That relaxed the cell's atoms again at its volume, to 0.003 eV/Å, and found its force constants by perturbation theory, at 500 eV and Γ. They were interpolated to 4×4×4 wavevectors, with the long-ranged forces of the Born charges. A mode's diffusivity sums its couplings to the others by the heat flux, and we gave that sum's delta function a Gaussian's standard deviation of 1.6 meV, which is four spacings of the lower half of the modes. The modes have Bose–Einstein statistics, and the structure is frozen at every temperature. Anharmonicity, the long free paths of sound waves, any electrons' heat and a film's interfaces are left out.", "known_error": "It usually reads low, and it failed its check on films. For about 55 bulk oxide glasses at room temperature, it gave a median 0.8 of the measured value, and 0.65 to 1.1 for eight in ten. About a quarter of those were measured as diffusivities, which we multiplied by our own heat capacities. For 19 oxide and nitride films the median was 0.8 too, but that range was 0.5 to 1.6, and it predicted the changes between one laboratory's films no better than assuming none. In–Zn and In–Ga–Zn oxides read 0.45 to 0.75, and no oxide of Hf or Zr could be checked. Other temperatures are nearly unchecked, and the cold values can be much lower still, as Si₃N₄'s was at 100 K.", "cautions": ["Some of these results are doubtful; see the notes after them."], "at_300_k_w_per_m_k": 1.08, "along_x_y_and_z_at_300_k_w_per_m_k": [1.11, 1.13, 0.993], "by_temperature_w_per_m_k": {"100 K": 0.421, "150 K": 0.656, "200 K": 0.837, "250 K": 0.973, "300 K": 1.08, "400 K": 1.22, "500 K": 1.3, "600 K": 1.36}, "notes_on_the_results": {"cautions": ["In this cell, halving or doubling the Gaussian changes the value at 100 K by 12%."]}}, "dielectric_response": {"method": "Perturbation theory in r²SCAN+rVV10 by our DFT code, on a shifted 2×2×2 mesh, with the ions' part from the harmonic modes at Γ. One soft mode can dominate that part in a cell.", "known_error": "These weren't themselves checked against measurements. In 356 oxide cells both constants were a median 2% above those of a method in VASP, whose static constant erred by about 25% against measured oxides. That one was 1.6 to 1.8 times too high for five of nine films with much La or Zr, and only 0.4 to 0.6 of the four highest measured constants, those of Nb₂O₅, SrTa₂O₆, LaLuO₃ and a bismuth borate.", "electronic_dielectric_constant": 4.18, "static_dielectric_constant": 10.2, "mean_born_charges_e": {"N": -2.51, "O": -2.16, "Si": 3.37, "Zr": 4.67}}, "run_times": ["r²SCAN+rVV10 relaxation, perturbation theory with a field and Allen–Feldman sums in our DFT code (100 atoms): 340 s on 16 vCPUs (AMD EPYC)."]}